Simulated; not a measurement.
{"formula": "Ta2FeRu5B2", "space_group": "P4/mbm", "property": "Mössbauer parameters", "of": {"nucleus": "99Ru"}, "method": {"name": "r²SCAN", "program": "dft", "known_error": "In our tests its isomer shifts missed 11 measured ones by 0.06 mm/s on average, of a range of 1.9."}, "notes": ["The parameters are for atoms at rest. Velocities are for the γ ray of 89.4 keV. The coupling is eQVzz, for the excited level's tabulated quadrupole moment Q of +231 mb (Stone, IAEA, INDC(NDS)-0833, 2021). A site's number counts its element's sites in the structure's order.", "The hyperfine field rests on the calculated magnetic order, leaves out its orbital and dipolar parts, which can be as large, and isn't given as a value. In our tests on two oxides, with parallel spins, it was 0.9 and 2.9 times the measured one.", "The isomer shift is against Ru metal, from the density at the nucleus by a straight line that is fitted to the measured shifts of 11 sites. Four of those are complex ions, which we calculated in salts of our own choice. We haven't compared this nucleus's calculated couplings with measured ones.", "Spin–orbit coupling is left out, which can move the gradients at and beside Ta. In our tests it moved some heavy elements' by next to nothing, and Bi's in Bi₂Se₃ by over half.", "The gradients are those of the magnetic state, whose order, uneven filling of the orbitals or slight distortion can give a site a gradient or an asymmetry that the structure's symmetry forbids.", "The remaining notes are on the crystal's structure and ground state.", "r²SCAN can give a metal moments that are too large, or that the real one lacks, and can choose the wrong order."], "values": {"sites": {"Ru1": {"isomer_shift_mm_per_s": -0.08, "quadrupole_coupling_mm_per_s": 0.47, "Vzz_1e21_V_per_m2": 6.09, "asymmetry": 0.66, "Vzz_axis": "along c", "contact_hyperfine_field_T": null}, "Ru2": {"isomer_shift_mm_per_s": -0.15, "quadrupole_coupling_mm_per_s": -0.19, "Vzz_1e21_V_per_m2": -2.47, "asymmetry": 0.48, "Vzz_axis": "at right angles to c", "contact_hyperfine_field_T": null}}, "mean_isomer_shift_mm_per_s": -0.14}, "structure": {"cell": {"a": 9.202, "c": 2.99}, "sites": [["Ta", "4g", 0.1767, 0.6767, 0], ["Fe", "2a", 0, 0, 0], ["Ru", "2c", 0, 0.5, 0.5], ["Ru", "8j", 0.0716, 0.2139, 0.5], ["B", "4g", 0.375, 0.875, 0]], "relaxed_in": "r²SCAN", "starting_structure": "a calculated one from the Alexandria database"}, "ground_state": {"method": "r²SCAN", "program": "dft", "energy_above_hull_meV_per_atom": 0, "magnetic_order": "antiferromagnetic"}, "notes_on_the_results": {"notes": ["At Ru1 the calculation gives a contact hyperfine field of zero.", "At Ru2 the calculation gives a contact hyperfine field of size 15.1 T.", "By Löwdin's projections, Ru1's d orbitals hold 7.23 electrons, and dxy + dx²−y² − (dxz + dyz)/2 − dz² is +0.06, with z along the axis of Vzz; Ru2's d orbitals hold 7.32 electrons, and dxy + dx²−y² − (dxz + dyz)/2 − dz² is −0.06, with z along the axis of Vzz. These counts move charge from anions to cations, so they compare only between sites with like neighbours, and to about 0.03 electron. A positive imbalance makes Vzz more positive, but uneven p orbitals, which aren't counted, often outweigh it."]}, "run_times": {"this_property": ["r²SCAN single point with electric field gradients, 2 runs (20 atoms, spin-polarised): 55 s (352 k-points) and 1.9 min (700 k-points) on 16 vCPUs (Intel Xeon).", "r²SCAN single point (20 atoms, 352 k-points, spin-polarised): 73 s on 16 vCPUs (Intel Xeon).", "Together these used 64 vCPU-minutes."]}}